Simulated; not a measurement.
{"formula": "K2PbNi(NO2)6", "space_group": "Fm-3", "property": "refractive index and optical absorption", "method": {"name": "r²SCAN+U by independent particles, moved to HSE06's gap, without excitons, local fields, phonons or spin–orbit coupling", "program": "dft", "known_error": "We have no test on magnets, and in our tests on 54 other crystals with direct gaps over 1.2 eV, it missed the refractive index measured below the gap by 3% on average."}, "notes": ["In a magnet one shift for all transitions is crude, and those within an ion's own shell, which colour many such crystals, are missing. If p, d or f levels of Pb form a band edge, spin–orbit coupling mixes them, which can brighten a weak or forbidden transition, though not one that parity forbids.", "The onsets share the error of HSE06's gap. In our tests on 44 magnetic insulators of 3d metals, HSE06 missed the measured gap, mostly an edge of absorption, by 0.7 eV on average, and was usually too wide.", "The remaining notes are on the crystal's structure and ground state.", "In our tests on oxides of divalent Mn or Ni, the gap in r²SCAN with a U was mostly too narrow, by up to 1.8 eV.", "r²SCAN+U can choose the wrong magnetic order, or give one to a crystal that really has none."], "caution": "The crystal's structure or ground state is in some doubt; see the notes after the results.", "structure": {"cell": {"a": 10.564}, "sites": [["K", "8c", 0.25, 0.25, 0.25], ["Pb", "4a", 0, 0, 0], ["Ni", "4b", 0.5, 0.5, 0.5], ["N", "24e", 0.303, 0, 0], ["O", "48h", 0, 0.1009, 0.2422]], "relaxed_in": "r²SCAN+U (U = 2.4 eV on Ni)", "starting_structure": "a measured one from the Crystallography Open Database"}, "values": {"refractive_index_at_long_wavelengths": 1.77, "electronic_permittivity": 3.13, "refractive_index_at_589_nm": 1.81, "abbe_number": 23, "onset_of_direct_absorption_at_1_per_μm_eV": 3.38, "onset_above_band_gap_eV": 0.13, "onset_of_direct_absorption_at_10_per_μm_eV": 4.91, "direct_absorption_at_589_nm_per_μm": 0, "efficiency_of_an_ideal_solar_cell_0.5_μm_thick_by_direct_absorption_percent": 1.9}, "ground_state": {"method": "r²SCAN+U", "program": "dft", "energy_above_hull_meV_per_atom": 112, "magnetic_order": "ferromagnetic", "kind_of_order_is_decided_in_this_method": false}, "notes_on_the_results": {"notes": ["Every transition is moved up by 1.35 eV, which makes the least direct gap 3.24 eV, as in HSE06. That is also its band gap.", "The transition across r²SCAN+U's least direct gap, at X, is weak: its Kane energy 2|p|²/m is 0.04 eV, as a mean over polarisations. No transition at that point up to 3.0 eV higher has a mean Kane energy of 1 eV.", "Up to 10 eV, the mean ε₂, smoothed, has 6 peaks, of which the lowest in energy and the most prominent are 0.51 at 4.3 eV, 1.6 at 5.0 eV, 8.8 at 6.6 eV and 1.4 at 9.1 eV.", "The remaining notes are on the crystal's structure and ground state.", "The magnetic order is undecided, since the lowest states are too close to rank with confidence. The spins lie 7.5 Å or more apart and hardly couple, so they would be paramagnetic at all but the lowest temperatures.", "The gap depends on the order: in r²SCAN+U and on the same k-points, another state, with opposed spins and no net moment, has a gap that is 0.23 eV wider."]}, "run_times": {"this_property": ["HSE06 single point with band energies, 2 runs (22 atoms, 3×3×3 k-mesh, spin-polarised): 41 s (bands at 2 k-points) and 41 s (bands at 1 k-point) on 16 vCPUs (AMD EPYC).", "r²SCAN+U single point with independent-particle optics (22 atoms, 128 k-points, 70 empty bands, spin-polarised): 10 min on 4 vCPUs (AMD EPYC).", "r²SCAN+U single point with independent-particle optics (22 atoms, 128 k-points, 1 k-point for the optics, 37 empty bands, spin-polarised): 19 s on 16 vCPUs (AMD EPYC).", "Together these used 68 vCPU-minutes."]}}